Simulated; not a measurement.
{"formula": "BaAgGe", "space_group": "Pmma", "property": "relaxed structure and formation energy", "method": {"name": "r²SCAN", "program": "dft", "known_error": "On alloys and other crystals with few anions or none in our tests, it missed measured formation enthalpies by 0.05 eV per atom and volumes by 1.5% on average. Its competing phases and elements may have used any of our builds. Put on one zero, their energies agreed within 0.13 meV per atom in nine of ten, but about one magnetic run in fifty ended in another state."}, "notes": ["A learned potential took the relaxation's first steps, and DFT finished it. No distortion of lower symmetry was looked for, except any that an order of spins or orbitals brings, so the crystal may be unstable against one.", "The hull is built from a list of measured and predicted phases of these elements, in the same method. Most of those were relaxed by a learned potential and then loosely by DFT, which in a few left the potential's cell as it was.", "In our tests the cohesive energies of 22 transition metals missed by 0.4 eV per atom on average, and a compound carries its elements' errors in proportion.", "The states at the Fermi level are averaged over about 0.1 eV.", "The formation energy is relative to bcc Ba, fcc Ag and diamond Ge."], "values": {"formation_energy_eV_per_atom": -0.462, "energy_above_hull_meV_per_atom": 49, "cohesive_energy_eV_per_atom": 3.39, "band_gap_eV": 0.0, "states_at_fermi_level_per_eV_per_atom": 0.3, "unenhanced_sommerfeld_coefficient_mJ_per_K2_per_mol_of_atoms": 0.72, "density_g_per_cm3": 6.07, "volume_Å3_per_atom": 28.97, "magnetic_order": "none", "dimensions_of_bonding": 3, "is_polar": false, "nearest_neighbours_Å": {"Ge–Ge": 2.57, "Ag–Ge": 2.65, "Ba–Ge": 3.46}, "neighbours": {"Ba": "6 Ge (4 at 3.46 and 2 at 3.60 Å) and 6 Ag (4 at 3.51 and 2 at 3.91 Å)", "Ag": "1 Ge at 2.65 Å, 2 Ag at 2.73 Å and 6 Ba (4 at 3.51 and 2 at 3.91 Å)", "Ge": "2 Ge at 2.57 Å, 1 Ag at 2.65 Å and 6 Ba (4 at 3.46 and 2 at 3.60 Å)"}, "lowest_mixture_of_other_formulas": [{"formula": "Ba2AgGe3", "space_group": "Fddd", "share_of_atoms": 0.667, "formation_energy_eV_per_atom": -0.621, "structure_is_by_analogy": true}, {"formula": "BaAg2", "space_group": "P6/mmm", "share_of_atoms": 0.333, "formation_energy_eV_per_atom": -0.291, "structure_is_from": "the Materials Project"}], "energy_above_that_mixture_meV_per_atom": 49}, "structure": {"cell": {"a": 4.29, "b": 4.814, "c": 8.415}, "sites": [["Ba", "2e", 0.25, 0, 0.234], ["Ag", "2f", 0.25, 0.5, 0.6006], ["Ge", "2f", 0.25, 0.5, 0.9158]], "relaxed_in": "r²SCAN", "before_relaxation": {"source": "a calculated one from the Alexandria database", "space_group": "Pmma", "cell": {"a": 4.391, "b": 4.811, "c": 8.451}, "sites": [["Ba", "2e", 0.25, 0, 0.234], ["Ag", "2f", 0.25, 0.5, 0.5998], ["Ge", "2f", 0.25, 0.5, 0.9164]]}}, "notes_on_the_results": {"notes": ["Another structure of this formula, one from OQMD in space group Imm2, lies 16 meV per atom below the crystal. That structure has a formation energy of −0.478 eV per atom and 26.5 Å³ per atom, and is listed with 6 atoms in its primitive cell. On its own mesh of k-points, that structure's gap is zero in r²SCAN.", "The BaAg₂ in the mixture lies 7 meV per atom below a measured form, which is in space group Imma (COD 2009180).", "No lower state came from starting with parallel spins."]}, "run_times": {"relaxation_and_ground_state": ["The learned potential PET-MAD, first guess at the structure, which DFT may not use (6 atoms): 11 s on 4 vCPUs (AMD EPYC).", "r²SCAN single point, 5 runs (6 atoms): from 9 s (180 k-points, light settings) to 19 s (500 k-points) on 4 vCPUs (Intel Xeon), summing to 64 s.", "r²SCAN relaxation (6 atoms, 252 k-points, 5 steps): 9 s on 16 vCPUs (Intel Xeon).", "r²SCAN single point with band energies (6 atoms, 252 k-points, bands at 240 k-points): 10 s on 16 vCPUs (Intel Xeon).", "Together these used 10 vCPU-minutes."]}}